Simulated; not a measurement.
{"formula": "Ag2Au9Zn", "space_group": "P4/mmm", "property": "orbital make-up of the electronic states", "method": {"name": "r²SCAN, with Löwdin's projections of the states", "program": "our DFT code", "known_error": "In our tests on 61 crystals, our DFT code and VASP agreed within 0.05 eV on a centre and 1 point on a share nine times in ten, but another choice of orbitals often changes a share by 10 to 60% of itself, and typically moves a centre by 0.1 eV, or by 0.3 for an early metal's d and 0.7 for a metal's p."}, "notes": ["Our DFT code projects the states on free atoms' orbitals, made orthogonal by Löwdin's method, and our own script averages over energy, so counts and shares are approximate.", "A shell's centre is the mean energy of the middle 80% of its filled states, over all its element's atoms, and its marks are the means around their 10% and 90% points. Its count includes its share of the bonds, so a formally empty shell has one too.", "In our tests against measurement (in arXiv:1505.05245 and arXiv:2007.11150), r²SCAN put the d states of Zn and Cd 1.6 to 3.2 eV too high.", "Energies are from the Fermi level, and states are counted down to −12 eV, or −17 for Zn 3d. A shell may have gaps between its marks, so its centre is a mean and needn't be a level. Weight in a distant band can pull a mark far out, and the centre too.", "Densities of states are of both spins, and are converged to about 5%, except beside narrow peaks and in dips. Those at the Fermi level are averaged over about 0.1 eV, so beside a steep edge they take in its tail.", "These states are calculated without spin–orbit coupling, which would split Au 5d."], "caution": "Some of these results are doubtful; see the notes after them.", "structure": {"cell": {"a": 4.107, "c": 12.209}, "sites": [["Ag", "2g", 0, 0, 0.3315], ["Au", "1c", 0.5, 0.5, 0], ["Au", "2e", 0, 0.5, 0.5], ["Au", "2h", 0.5, 0.5, 0.3309], ["Au", "4i", 0, 0.5, 0.1611], ["Zn", "1a", 0, 0, 0]], "relaxed_in": "r²SCAN", "starting_structure": "a calculated one from the Alexandria database"}, "values": {"filled_shells": {"Ag 4d": {"electrons_per_atom": 9.9, "centre_eV": -4.58, "lower_mark_eV": -6.3, "upper_mark_eV": -2.8}, "Au 5d": {"electrons_per_atom": 9.8, "centre_eV": -4.5, "lower_mark_eV": -6.5, "upper_mark_eV": -2.6}, "Zn 3d": {"electrons_per_atom": 10.0, "centre_eV": -7.84, "lower_mark_eV": -8.0, "upper_mark_eV": -6.8}}, "states_at_the_fermi_level_per_eV_per_atom": 0.29, "mean_states_per_eV_per_atom_in_ranges_from_the_fermi_level": {"−1.5 to 0 eV": 0.25, "−0.3 to 0 eV": 0.28, "0 to 0.3 eV": 0.28, "0 to 1.5 eV": 0.27}, "shares_at_the_fermi_level_percent": {"Au 5d": 25, "Ag 4d": 2, "the rest": 73}, "states_at_the_fermi_level_per_eV_per_atom_of_its_element": {"Ag 4d": 0.035, "Au 5d": 0.097, "Zn 3d": 0.004}}, "ground_state": {"method": "r²SCAN", "program": "our DFT code", "energy_above_hull_meV_per_atom": 8, "magnetic_order": "none"}, "notes_on_the_results": {"notes": ["Within 1.5 eV of the Fermi level the density of states, per eV and atom and averaged over about 0.1 eV, is highest (0.30) at +0.65 eV. Within 1.5 eV of the Fermi level it is lowest (0.19) at −0.60 eV.", "The rest of the states lies in shells that aren't named, such as most elements' outer s, or in no orbital, as between the atoms. At the Fermi level it is so large that the named shells are a poor description. Most metals' empty p shells aren't projected on, so their neighbours' counts and shares take in part of that weight."]}, "run_times": {"this_property": ["Our DFT code, r²SCAN single point with density of states (12 atoms, 243 k-points, 1,536-point k-mesh for the density of states): 22 s on 16 vCPUs (AMD EPYC)."]}}